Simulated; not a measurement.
{"what": "The passage of one Re atom through monolayer 1T-ZrS₂ with no defect.", "series": ["Metals through monolayer 1T-ZrS₂ with no defect (the metal changes)", "Re through openings in monolayer 1T-ZrS₂ (the opening changes)", "Re through sheets with no defect (the sheet changes)"], "method": "Plane-wave PAW DFT in our DFT code, with a smooth cutoff about 420 eV, Gaussian smearing of 0.01 eV, a dipole correction and a search for lower electronic states at each minimum and top. Structures, and every value that names no other method, are from r²SCAN+rVV10 on Γ alone, at its own lattice constant. The values of HSE06+rVV10, rev-vdW-DF2, RPBE are single points at those structures, and not their own minima or saddles. HSE06's rVV10 has our DFT code's own fitted damping. RPBE has no dispersion. Each value under energies includes the change that r²SCAN+rVV10 gave on a Γ-centred 3×3 k-mesh. The periodic cell is neutral, with one guest, and the sheet free-standing, with no substrate, metal film or field. Energies are static, with no zero-point or thermal terms, and with collinear spin and no spin–orbit coupling.", "search": "The learned potential PET-MAD-S 1.6 proposed the structures: it dropped the atom on up to ten spots of each face (or of one, where they're alike) and put it at 16 random places in the sheet, all within 2.4 Å of the cell's middle, and relaxed 5 ways through, of which 2 had their minima relaxed in DFT. The minima and tops given here were then relaxed in r²SCAN+rVV10, with every atom free and the cell fixed, the tops by a climbing elastic band. The atom was also dropped on any of the usual sites that those lacked in r²SCAN+rVV10 itself. The path is the lowest over all those hops, which may be joined through copies by symmetry. Hops that looked far lower than the highest weren't climbed. No path was tried on which the atom stays behind in place of one of the sheet's, so a lower route may exist. The landings and the path were chosen on the coarser k-mesh. In choosing the deepest minimum, one more within 0.15 eV of the lowest was also compared on the finer one.", "lab_check": "The barriers are unchecked, as we found no measured one for a metal's passage through a known opening. Against related measurements, mostly on supported sheets or bulk crystals, r²SCAN+rVV10 missed two of our marks. Taking a top under the free atom's energy plus 0.3 eV as passable, it gave 4 of 5 reported outcomes (3 of them inferred with DFT's help), but not the only one that was blocked, Au at bilayer silica. For K on graphene it gave a binding 46% (0.46 eV) stronger, and a height just over 7% lower, than those on graphite, against marks of 25% and 7%. It met our marks on 6 bond lengths in graphene's holes (1.2% off on average; 4 are EXAFS fits of N-doped carbon powders) and on adatoms' sites and magnetism (5 of 6 right, but not Co's site).", "known_errors": "The search can miss a lower path or minimum. A second one, with other random starts and twice the effort, moved 5 of 58 random cases' barriers by over 0.1 eV: one down by 0.4 eV (53%), and four up by 8 to 14%. Another learned potential led DFT to a barrier over 0.1 eV lower in 2 of 27 (by 4 to 5%), and to such a deeper minimum in 1 of 28 (by 7% of its binding). Cells about twice as large moved 10 barriers by 0.05 eV on average (1.5% of their mean, but 45% of the smallest), and their binding energies by up to 7%, though the cases that depend most on the k-mesh weren't among them. In 4 cases VASP, on the same structures, differed by up to 0.02 eV in the barrier (at most 8%) and up to 0.13 eV in the binding energy (29% of that one).", "definitions": "A minimum counts if the guest has pulled none of the sheet's atoms from its place, or else only where no other was found. A landing is the lowest such one that an atom dropped from that side relaxed into, which can lie within the sheet, or at which the proposed paths stopped at over 1.9 Å from the middle on that side, if the way from there has the same top. A barrier is the path's top over that landing, so it leaves out the energy to get away again afterwards. The binding energy is the free atom's and the empty sheet's, less that of the deepest minimum that counts, which needn't lie on the path. A height is over the sheet's middle plane, as that lies about the atom. The solid metal is hcp Re.", "doubts": ["Some of these results are doubtful; see the notes after them."], "empty_sheet": {"cell": "Zr16S32", "unstrained_lattice_constant_A": 3.678, "faces_are_alike": true, "widest_straight_channel_radius_to_the_nuclei_A": 1.21, "cell_moment_muB": {"r²SCAN+rVV10": 0.0, "HSE06+rVV10": 0.0, "rev-vdW-DF2": 0.0, "RPBE": 0.0}, "highest_filled_and_lowest_empty_level_from_the_upper_vacuum_eV": {"r²SCAN+rVV10": [-6.78, -5.27], "HSE06+rVV10": [-7.12, -5.12]}}, "free_atom_moment_muB": {"r²SCAN+rVV10": 5.0, "HSE06+rVV10": 5.0, "rev-vdW-DF2": 5.0, "RPBE": 5.0}, "energies": {"barrier_from_above_eV": {"r²SCAN+rVV10": 1.77, "HSE06+rVV10": 1.77, "rev-vdW-DF2": 1.57, "RPBE": 1.51}, "binding_energy_eV": {"r²SCAN+rVV10": 4.38, "HSE06+rVV10": 4.14, "rev-vdW-DF2": 4.84, "RPBE": 3.95}, "top_over_the_free_atom_eV": {"r²SCAN+rVV10": -2.58, "HSE06+rVV10": -2.26, "rev-vdW-DF2": -3.21, "RPBE": -2.34}, "top_over_the_deepest_minimum_eV": {"r²SCAN+rVV10": 1.8, "HSE06+rVV10": 1.88, "rev-vdW-DF2": 1.62, "RPBE": 1.61}, "deepest_minimum_over_the_solid_metal_eV": {"r²SCAN+rVV10": 3.58}, "top_over_the_solid_metal_eV": {"r²SCAN+rVV10": 5.38}}, "agreement": {"barrier_from_above": "The 4 functionals span 0.26 eV (15% of r²SCAN+rVV10's value), and agree on the sign.", "binding_energy": "The 4 functionals span 0.89 eV (20% of r²SCAN+rVV10's value), and agree on the sign.", "top_over_the_free_atom": "The 4 functionals span 0.95 eV (37% of r²SCAN+rVV10's value), and agree on the sign."}, "rates": {"about": "log₁₀ of the passages a second of an atom at the upper landing, by Arrhenius's law with an assumed, and not calculated, attempt frequency of 10¹³ per second. It leaves out getting away on the far side, and the atom's leaving by easier ways.", "at_100_C": {"r²SCAN+rVV10": -10.9, "HSE06+rVV10": -10.9, "rev-vdW-DF2": -8.2, "RPBE": -7.4, "spread_in_decades": 3.5}, "at_400_C": {"r²SCAN+rVV10": -0.3, "HSE06+rVV10": -0.3, "rev-vdW-DF2": 1.2, "RPBE": 1.7, "spread_in_decades": 1.9}}, "landing_from_above": {"height_A": 2.06, "nearest_neighbours_A": {"S": [2.27, 2.27, 2.27], "Zr": [2.87, 2.88, 2.88]}, "guest_hirshfeld_moment_muB": 0.77, "guest_bader_charge_e": 0.44, "largest_move_of_a_sheet_atom_A": 0.17, "cell_moment_muB": {"r²SCAN+rVV10": 1.0, "HSE06+rVV10": 1.0, "rev-vdW-DF2": 1.0, "RPBE": 1.0}, "highest_filled_and_lowest_empty_level_from_the_upper_vacuum_eV": {"r²SCAN+rVV10": [-5.49, -5.21], "HSE06+rVV10": [-5.83, -4.99]}}, "deepest_minimum": {"height_A": 0.99, "nearest_neighbours_A": {"S": [2.33, 2.33, 2.39, 2.49], "Zr": [2.56, 2.98, 2.99]}, "guest_hirshfeld_moment_muB": 0.44, "guest_bader_charge_e": 0.46, "sheet_bonds_opened": ["S–Zr from 2.57 to 4.09 Å", "S–Zr from 2.57 to 4.09 Å"], "largest_move_of_a_sheet_atom_A": 1.46, "cell_moment_muB": {"r²SCAN+rVV10": 1.0, "HSE06+rVV10": 1.0, "rev-vdW-DF2": 1.0, "RPBE": 1.0}, "highest_filled_and_lowest_empty_level_from_the_upper_vacuum_eV": {"r²SCAN+rVV10": [-5.94, -5.31], "HSE06+rVV10": [-6.21, -5.14]}}, "top_of_the_path": {"height_A": 0.26, "nearest_neighbours_A": {"S": [2.36, 2.39, 2.42, 2.66], "Zr": [2.51, 2.61, 2.95, 3.15]}, "guest_hirshfeld_moment_muB": 0.6, "guest_bader_charge_e": 0.25, "sheet_bonds_opened": ["S–Zr from 2.57 to 3.16 Å", "S–Zr from 2.57 to 4.20 Å", "S–Zr from 2.57 to 4.14 Å"], "largest_move_of_a_sheet_atom_A": 1.34, "cell_moment_muB": {"r²SCAN+rVV10": 1.0, "HSE06+rVV10": 1.0, "rev-vdW-DF2": 1.0, "RPBE": 1.0}, "highest_filled_and_lowest_empty_level_from_the_upper_vacuum_eV": {"r²SCAN+rVV10": [-5.83, -5.24], "HSE06+rVV10": [-6.18, -5.08]}, "energy_of_bending_the_sheet_alone_eV": 4.34}, "path": {"about": "From above to below, in r²SCAN+rVV10, without the finer mesh. Energies count from the landing from above, and the images' include the smearing's entropy.", "steps": [{"minimum_eV": 0.0, "height_A": 2.06, "nearest_neighbours_A": {"S": [2.27, 2.27, 2.27], "Zr": [2.87, 2.88, 2.88]}}, {"hop": "climbed", "top_eV": 0.49, "images_height_A": [2.06, 1.93, 1.7, 1.21, 1.01], "images_eV": [0.0, 0.28, 0.24, 0.49, 0.39], "images_cell_moment_muB": [1.0, 1.0, 1.0, 1.0, 1.0]}, {"minimum_eV": 0.39, "height_A": 1.01, "nearest_neighbours_A": {"S": [2.17, 2.46, 2.46, 2.53], "Zr": [2.73, 2.73, 3.17, 3.23]}}, {"hop": "climbed", "top_eV": 0.53, "images_height_A": [1.01, 1.02, 1.04, 1.01, 0.7], "images_eV": [0.39, 0.42, 0.53, 0.08, 0.15], "images_cell_moment_muB": [1.0, 1.0, 1.0, 1.0, 1.0], "its_dips_relaxed": [{"minimum_eV": -0.02, "height_A": 0.99, "nearest_neighbours_A": {"S": [2.33, 2.33, 2.39, 2.49], "Zr": [2.56, 2.98, 2.99]}}]}, {"minimum_eV": 0.15, "height_A": 0.7, "nearest_neighbours_A": {"S": [2.3, 2.3, 2.35, 2.55], "Zr": [2.62, 2.88, 2.88]}}, {"hop": "climbed", "top_eV": 1.61, "images_height_A": [0.7, 0.87, 0.52, 0.26, -0.01], "images_eV": [0.15, 0.53, 1.6, 1.61, 1.59], "images_cell_moment_muB": [1.0, 1.0, 1.0, 1.0, 1.0]}, {"minimum_eV": 1.59, "height_A": -0.01, "nearest_neighbours_A": {"S": [2.39, 2.39, 2.49, 2.49], "Zr": [2.53, 2.53, 3.02, 3.03]}}, {"hop": "climbed", "top_eV": 1.61, "images_height_A": [-0.01, -0.26, -0.68, -0.99, -1.04, -1.01], "images_eV": [1.59, 1.61, 1.25, -0.01, 0.52, 0.39], "images_cell_moment_muB": [1.0, 1.0, 1.0, 1.0, 1.0, 1.0], "its_dips_relaxed": [{"minimum_eV": -0.02, "height_A": -0.99, "nearest_neighbours_A": {"S": [2.33, 2.33, 2.39, 2.49], "Zr": [2.56, 2.98, 2.99]}}]}, {"minimum_eV": 0.39, "height_A": -1.01, "nearest_neighbours_A": {"S": [2.17, 2.46, 2.46, 2.53], "Zr": [2.73, 2.73, 3.17, 3.23]}}, {"hop": "climbed", "top_eV": 0.49, "images_height_A": [-1.01, -1.21, -1.71, -1.93, -2.06], "images_eV": [0.39, 0.49, 0.24, 0.27, 0.0], "images_cell_moment_muB": [1.0, 1.0, 1.0, 1.0, 1.0]}, {"minimum_eV": 0.0, "height_A": -2.06, "nearest_neighbours_A": {"S": [2.27, 2.27, 2.27], "Zr": [2.87, 2.88, 2.88]}}], "higher_paths_tops_eV": [2.26]}, "structures": {"about": "Cartesian positions in Å, from r²SCAN+rVV10, of the guest and of 24 of the sheet's atoms about its way.", "cell": [[14.714, 0.0, 0.0], [-7.357, 12.742, 0.0], [0.0, 0.0, 17.0]], "empty": ["Zr -0.92 1.59 0.00", "S 0.92 0.53 1.44", "S -0.92 -0.53 -1.44", "Zr -2.76 4.78 0.00", "S -0.92 3.72 1.44", "S -2.76 2.65 -1.44", "Zr 0.92 -1.59 0.00", "S 2.76 -2.65 1.44", "S 0.92 -3.72 -1.44", "Zr 2.76 1.59 0.00", "S 4.60 0.53 1.44", "S 2.76 -0.53 -1.44", "Zr 0.92 4.78 0.00", "S 2.76 3.72 1.44", "S 0.92 2.65 -1.44", "S -4.60 -2.65 1.44", "Zr -4.60 1.59 0.00", "S -2.76 0.53 1.44", "S -4.60 -0.53 -1.44", "S -4.60 3.72 1.44", "Zr -0.92 -4.78 0.00", "Zr -2.76 -1.59 0.00", "S -0.92 -2.65 1.44", "S -2.76 -3.72 -1.44"], "landing_from_above": ["Re -0.94 -0.54 1.99", "Zr -0.91 1.53 -0.02", "S 0.99 0.57 1.52", "S -0.91 -0.53 -1.61", "Zr -2.75 4.76 0.00", "S -0.92 3.68 1.43", "S -2.75 2.65 -1.44", "Zr 0.87 -1.56 -0.01", "S 2.73 -2.64 1.44", "S 0.92 -3.71 -1.44", "Zr 2.76 1.60 -0.06", "S 4.59 0.54 1.45", "S 2.76 -0.54 -1.45", "Zr 0.91 4.77 0.00", "S 2.76 3.70 1.44", "S 0.91 2.66 -1.45", "S -4.56 -2.63 1.42", "Zr -4.63 1.60 -0.07", "S -2.86 0.60 1.56", "S -4.59 -0.53 -1.45", "S -4.60 3.71 1.44", "Zr -0.93 -4.81 -0.07", "Zr -2.68 -1.55 -0.05", "S -0.91 -2.77 1.55", "S -2.75 -3.72 -1.46"], "deepest_minimum": ["Re -0.92 0.70 0.80", "Zr -0.92 2.01 -1.40", "S 1.20 0.49 1.75", "S -0.92 -0.57 -1.23", "Zr -2.87 4.83 -0.17", "S -0.92 3.19 0.82", "S -3.20 2.83 -1.89", "Zr 0.96 -1.55 0.25", "S 2.86 -2.69 1.59", "S 0.90 -3.71 -1.26", "Zr 2.64 1.58 -0.03", "S 4.57 0.54 1.43", "S 2.68 -0.58 -1.37", "Zr 1.03 4.83 -0.17", "S 2.65 3.72 1.40", "S 1.36 2.83 -1.89", "S -4.70 -2.69 1.58", "Zr -4.48 1.58 -0.04", "S -3.04 0.49 1.75", "S -4.52 -0.58 -1.37", "S -4.49 3.72 1.40", "Zr -0.92 -4.76 0.19", "Zr -2.80 -1.56 0.25", "S -0.92 -2.66 1.65", "S -2.74 -3.71 -1.27"], "top_of_the_path": ["Re -1.60 0.10 0.20", "Zr -1.00 2.06 -1.25", "S 0.56 0.59 1.07", "S -0.66 -0.35 -1.98", "Zr -2.82 4.91 -0.24", "S -0.96 3.54 0.84", "S -3.19 2.90 -1.86", "Zr 0.77 -1.59 -0.30", "S 2.70 -2.57 1.30", "S 0.75 -3.85 -1.43", "Zr 2.71 1.57 -0.12", "S 4.48 0.53 1.37", "S 2.78 -0.52 -1.58", "Zr 0.93 4.80 -0.25", "S 2.61 3.66 1.35", "S 1.31 2.87 -1.90", "S -4.99 -2.96 1.95", "Zr -4.37 1.59 0.19", "S -2.97 0.45 2.09", "S -3.92 -0.65 -0.87", "S -4.40 3.83 1.43", "Zr -0.93 -4.85 0.28", "Zr -2.92 -1.97 1.10", "S -0.62 -2.75 1.71", "S -2.77 -3.61 -0.91"]}, "notes_on_the_results": {"doubts": ["The finer k-mesh moved r²SCAN+rVV10's binding energy from 4.65 to 4.38 eV, so it probably depends on the cell's size too."]}, "run_times": ["relaxation with r²SCAN+rVV10 in our DFT code (3 atoms): 7 s on 8 vCPUs (AMD EPYC).", "starting structures, relaxed by the learned potential PET-MAD-S 1.6 (48 atoms): 31 s on 4 vCPUs (AMD EPYC).", "r²SCAN+rVV10 relaxations in our DFT code, with searches for lower electronic states, 17 runs (48 to 49 atoms): 28 to 1,406 s each on 16 vCPUs (AMD EPYC, AMD EPYC 9755, Intel Xeon).", "a search for resting places and paths, by the learned potential PET-MAD-S 1.6 (49 atoms): 621 s on 8 vCPUs (AMD EPYC).", "r²SCAN+rVV10 climbing elastic band in our DFT code, with a search for lower electronic states at its top, 8 runs (49 atoms): 364 to 2,705 s each on 16 vCPUs (AMD EPYC, Intel Xeon).", "single points in our DFT code, with searches for lower electronic states, by r²SCAN+rVV10, rev-vdW-DF2, RPBE, 5 runs (1 to 49 atoms): 47 to 720 s each on 16 vCPUs (AMD EPYC, Intel Xeon, Intel Xeon 6975P-C).", "HSE06+rVV10 single point in our DFT code, started from r²SCAN+rVV10's, with searches for lower electronic states, 3 runs (49 atoms): 18 to 31 s each on one H100.", "single points in our DFT code, with searches for lower electronic states, by r²SCAN+rVV10 (48 atoms): 26 s on 16 vCPUs (AMD EPYC).", "HSE06+rVV10 single point in our DFT code, started from r²SCAN+rVV10's, with searches for lower electronic states, 2 runs (1 to 48 atoms): 14 to 24 s each on one H200.", "r²SCAN+rVV10 relaxation of the solid metal in our DFT code (2 atoms): 32 s on 8 vCPUs (AMD EPYC)."]}